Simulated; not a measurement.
{"formula": "Ti6CP2", "space_group": "C2/m", "property": "relaxed structure and formation energy", "method": {"name": "r²SCAN", "program": "dft", "known_error": "On compounds other than oxides and halides in our tests, it missed measured formation enthalpies by 0.06 eV per atom and volumes by 1.6% on average. Its competing phases and elements may have used any of our builds. Put on one zero, their energies agreed within 0.13 meV per atom in nine of ten, but about one magnetic run in fifty ended in another state."}, "notes": ["A learned potential took the relaxation's first steps, and DFT finished it. No distortion of lower symmetry was looked for, except any that an order of spins or orbitals brings, so the crystal may be unstable against one.", "The hull is built from a list of measured and predicted phases of these elements, in the same method. Most of those were relaxed by a learned potential and then loosely by DFT, which in a few left the potential's cell as it was.", "In our tests the cohesive energies of 22 transition metals missed by 0.4 eV per atom on average, and a compound carries its elements' errors in proportion.", "The states at the Fermi level are averaged over about 0.1 eV.", "A label such as Ti1 counts that element's sites, in the structure's order.", "The formation energy is relative to ω-Ti (lower in r²SCAN than its usual form), graphite and black P (measured enthalpies usually start from red P or else from white P, which lies higher).", "Our list of phases has no other structure of this formula, so none was compared."], "structure": {"cell": {"a": 9.884, "b": 3.282, "c": 7.811, "beta": 90.7}, "sites": [["Ti", "4i", 0.0587, 0, 0.2586], ["Ti", "4i", 0.3609, 0, 0.4534], ["Ti", "4i", 0.3651, 0, 0.0475], ["C", "2a", 0, 0, 0], ["P", "4i", 0.2444, 0, 0.7479]], "relaxed_in": "r²SCAN", "before_relaxation": {"source": "a calculated one, made by putting other elements into a structure from the Materials Project or the Crystallography Open Database and relaxing it with the learned potential PET-OMat", "space_group": "C2/m", "cell": {"a": 9.918, "b": 3.281, "c": 7.837, "beta": 90.17}, "sites": [["Ti", "4i", 0.0573, 0, 0.259], ["Ti", "4i", 0.3606, 0, 0.4506], ["Ti", "4i", 0.3656, 0, 0.0476], ["C", "2a", 0, 0, 0], ["P", "4i", 0.2459, 0, 0.7467]]}}, "values": {"formation_energy_eV_per_atom": -1.03, "energy_above_hull_meV_per_atom": 22, "cohesive_energy_eV_per_atom": 5.75, "band_gap_eV": 0.0, "states_at_fermi_level_per_eV_per_atom": 0.7, "unenhanced_sommerfeld_coefficient_mJ_per_K2_per_mol_of_atoms": 1.64, "density_g_per_cm3": 4.73, "volume_Å3_per_atom": 14.08, "magnetic_order": "none", "dimensions_of_bonding": 3, "is_polar": false, "nearest_neighbours_Å": {"Ti–C": 2.1, "Ti–P": 2.49}, "neighbours": {"Ti1": "1 C at 2.10 Å, 3 P (2 at 2.55 and 1 at 3.00 Å) and 12 Ti at 2.89 to 3.47 Å", "Ti2": "3 P (2 at 2.49 and 1 at 2.59 Å) and 11 Ti at 2.84 to 3.34 Å", "Ti3": "2 C at 2.15 Å (100° apart), 3 P (2 at 2.54 and 1 at 2.61 Å) and 11 Ti at 2.78 to 3.47 Å", "C": "6 Ti (2 at 2.10 and 4 at 2.15 Å) [CTi₆ octahedron, angles 80 to 100°]", "P": "9 Ti (8 at 2.49 to 2.61 and 1 at 3.00 Å)"}, "lowest_mixture_of_other_formulas": [{"formula": "Ti3CP", "space_group": "Cmcm", "share_of_atoms": 0.556, "formation_energy_eV_per_atom": -1.151, "structure_is_from": "Alexandria"}, {"formula": "Ti3P", "space_group": "P4_2/n", "share_of_atoms": 0.444, "formation_energy_eV_per_atom": -0.927, "structure_is_from": "the Materials Project"}], "energy_above_that_mixture_meV_per_atom": 22}, "notes_on_the_results": {"notes": ["Through its 1 C and 3 P, Ti1 shares edges with 6 Ti, and corners with 17 Ti (Ti–P/C–Ti 65 to 180°). Through its 3 P, Ti2 shares edges with 4 Ti, and corners with 16 Ti (Ti–P–Ti 65 to 139°). Through its 2 C and 3 P, Ti3 shares edges with 11 Ti, and corners with 12 Ti (Ti–C/P–Ti 117 to 180°).", "No lower state came from starting with parallel or opposed spins."]}, "run_times": {"relaxation_and_ground_state": ["r²SCAN single point, 3 runs (9 atoms): from 6 s (288 k-points, light settings) to 13 s (80 k-points, spin-polarised) on 4 vCPUs (AMD EPYC), summing to 30 s.", "r²SCAN single point, 9 runs: from 8 s (9 atoms, 288 k-points, spin-polarised, light settings) to 28 s (18 atoms, 144 k-points, spin-polarised, light settings) on 16 vCPUs, summing to 2.2 min.", "r²SCAN relaxation (9 atoms, 288 k-points, 6 steps): 11 s on 16 vCPUs (AMD EPYC).", "r²SCAN single point with band energies (9 atoms, 400 k-points, bands at 451 k-points): 12 s on 16 vCPUs (AMD EPYC).", "Together these used 43 vCPU-minutes."]}}